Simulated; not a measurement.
{"formula": "Y3ZnAl2", "space_group": "P-3m1", "property": "optical response and colour of a metal", "method": {"name": "r²SCAN", "program": "dft", "known_error": "In our tests on 21 metals, its reflectance near 633 nm missed the measured one by 4 percentage points in the median, but by 19 to 28 in copper, TiN and AuAl₂, and in an earlier test by 38 in VN."}, "notes": ["The spectrum is that of independent particles, without local fields or spin–orbit coupling. The free electrons' damping isn't calculated, but taken as 0.1 eV. The transitions between bands are smeared by 0.1 eV, and their lifetimes, which would smooth peaks and dips, are left out.", "A reflectance is a flat surface's at normal incidence, and the colour is that of its mirror reflection in daylight. They and ε are means over polarisations. The film is free-standing and has that mean ε, and the sunlight is AM1.5G. The sphere is far smaller than the wavelength, and a value for a range is a mean over photon energy.", "The lowest plasmon is taken as the first energy at which ε₁ rises through zero with an ε₂ under 2, or under 5 if that zero is sharp. The strongest peak of energy loss can lie far higher. Over 8 eV ε₁ often grazes zero, so the plasmon can be many eV wide, and another zero could have counted. Its energy hasn't been tested against measurement."], "values": {"unscreened_plasma_energy_of_free_electrons_eV": 3.16, "least_unscreened_plasma_energy_over_polarisations_eV": 3.07, "polarisation_of_plasmon_and_onset": "none, as they are those of the mean ε", "lowest_plasmon_eV": 13.28, "interband_onset_eV": null, "reflectance_percent": {"450 nm": 57, "550 nm": 58, "633 nm": 58, "650 nm": 59}, "permittivity_at_633_nm": {"ε1": 0.87, "ε2": 28}, "interband_ε2": {"0.5 eV": 11, "0.75 eV": 4.6, "1 eV": 8.6, "1.25 eV": 27, "1.5 eV": 34, "2 eV": 27, "3 eV": 16, "5 eV": 4.3}, "colour_CIELAB": {"L*": 81, "a*": 0, "b*": 1, "C*": 1}, "sunlight_absorbed_by_an_opaque_piece_percent": 44, "daylight_through_a_10_nm_film_percent": 18, "width_of_hyperbolic_range_eV": 0.0, "absorption_of_a_small_sphere_in_water_um2_per_um3": {"400 to 700 nm": 13, "700 to 1350 nm": 2.9}, "mean_interband_ε2_from_800_to_2500_nm": 16}, "structure": {"cell": {"a": 5.084, "c": 12.458}, "sites": [["Y", "2c", 0, 0, 0.2479], ["Y", "2d", "1/3", "2/3", 0.0837], ["Y", "2d", "1/3", "2/3", 0.586], ["Zn", "2d", "1/3", "2/3", 0.8338], ["Al", "1a", 0, 0, 0], ["Al", "1b", 0, 0, 0.5], ["Al", "2d", "1/3", "2/3", 0.3322]], "relaxed_in": "r²SCAN", "starting_structure": "a guess, made by putting other elements into a known structure and scaling its cell"}, "ground_state": {"method": "r²SCAN", "program": "dft", "energy_above_hull_meV_per_atom": 15, "magnetic_order": "none"}, "notes_on_the_results": {"notes": ["The free electrons' plasma energy is 3.16 eV (3.1 across c and 3.3 along c). The mean ε₁ first rises through zero at 0.71 eV, but with an ε₂ of 7.5 that is too damped to count as a plasmon. The lowest zero that is sharp, or has little loss, is the plasmon at 13.28 eV.", "Up to 8 eV, the mean ε₂ of the transitions between bands has local peaks of 34 at 1.6 eV and 6.4 at 6.6 eV. It is already over 1 at 0.3 eV, the lowest energy that is looked at, so no onset is given. A clear window, in which it stays under 1 just above the plasmon, is looked for only where the plasmon lies under 5 eV.", "Between 0.5 and 5 eV, a small sphere of it in water absorbs with its most prominent peak at 0.68 eV, where its cross-section for each volume is 9.0 μm² per μm³ and ε is −3.1 + 7.8i for the polarisation that absorbs most. By 5 eV that cross-section has risen further, to 121. The sphere's plasmon needs ε₁ near −3.5 and a small ε₂."]}, "run_times": {"this_property": ["r²SCAN single point with independent-particle optics (12 atoms, 243 k-points, 162 bands, k·p interpolation between the k-points): 3.0 min on 4 vCPUs (Intel Xeon)."]}}